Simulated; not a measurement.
{"formula": "FeWO4Cl", "space_group": "P4/nmm", "property": "electronic permittivity and Born charges", "method": {"name": "HSE06 perturbation theory, with the ions held, on the structure from r²SCAN+U+rVV10 (U = 2.5 eV on Fe and 3 eV on W), in its magnetic order and averaged over that order's domains", "program": "dft", "known_error": "In our tests of HSE06 on 15 magnetic insulators, beside four in which it gave no value or didn't finish, the electronic permittivity was typically 6% from the measured one, and no crystal's mean error was much over 10%, except in two compounds of Eu, whose values were 20 and 51% too high."}, "notes": ["The indices and the reflectance, at normal incidence, hold well below the gap and above the vibrations, and the polarisability is by Clausius and Mossotti's relation. A single permittivity is a mean over directions, and the single index and the reflectance follow from the mean electronic permittivity. The principal indices are listed lowest first, and the birefringence is their spread.", "Tensors have x along a and y in the plane of a and b, and a Born tensor is that of the atom at its site's listed position, with a row for each direction of the field.", "The structure's stability wasn't tested in HSE06.", "The values leave out spin–orbit coupling.", "The remaining notes are on the crystal's structure and ground state.", "In our tests on oxides, the gap in r²SCAN with a U missed measured ones by 0.5 eV on average, and was about as often too wide as too narrow.", "r²SCAN+U+rVV10 can choose the wrong magnetic order, or give one to a crystal that really has none."], "caution": "The crystal's structure or ground state is in some doubt; see the notes after the results.", "values": {"electronic_permittivity": 3.89, "refractive_index": 1.97, "principal_refractive_indices": [1.967, 1.975, 1.975], "birefringence": 0.008, "reflectance_below_the_gap": 0.107, "electronic_polarisability_Å3_per_formula_unit": 13.4, "electronic_permittivity_tensor": [[3.9, 0, 0], [0, 3.9, 0], [0, 0, 3.87]], "born_charges_e": [{"site": "Fe", "mean": 4.76, "tensor": [[5.0, 0, 0], [0, 5.0, 0], [0, 0, 4.28]]}, {"site": "W", "mean": 4.99, "tensor": [[5.57, 0, 0], [0, 5.57, 0], [0, 0, 3.83]]}, {"site": "O", "mean": -2.11, "tensor": [[-0.87, 0, 0], [0, -4.09, 1.6], [0, 0.88, -1.38]]}, {"site": "Cl", "mean": -1.3, "tensor": [[-0.65, 0, 0], [0, -0.65, 0], [0, 0, -2.6]]}]}, "structure": {"origin_choice": 2, "cell": {"a": 6.731, "c": 5.054}, "sites": [["Fe", "2c", 0.25, 0.25, 0.2647], ["W", "2a", 0.75, 0.25, 0], ["O", "8i", 0.25, 0.5374, 0.2076], ["Cl", "2c", 0.25, 0.25, 0.7144]], "relaxed_in": "r²SCAN+U+rVV10 (U = 2.5 eV on Fe and 3 eV on W)", "starting_structure": "a calculated one from the Materials Project"}, "ground_state": {"method": "r²SCAN+U+rVV10", "program": "dft", "energy_above_hull_meV_per_atom": 53, "magnetic_order": "antiferromagnetic"}, "notes_on_the_results": {"notes": ["The remaining notes are on the crystal's structure and ground state.", "The crystal's strongest bonds, judged by their lengths, formed layers before its relaxation, and now form a three-dimensional network."]}, "run_times": {"this_property": ["HSE06 single point (28 atoms, 16 k-points, spin-polarised): 90 s on 16 vCPUs (Intel Xeon).", "HSE06 DFPT permittivity and Born charges with their ground state (28 atoms, 16 k-points, further k-points of its own for the field's response, spin-polarised): 13 min on 32 vCPUs (Intel Xeon).", "Together these used 7.2 vCPU-hours."]}}